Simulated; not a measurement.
{"fragment": "CH3CCH", "formula": "C3H4", "face": "C49-TiSi₂(021)", "about": "Part of a network of reactions for the thermal atomic layer deposition of TiSi2 on itself. The slab was cut from the crystal at rev-vdW-DF2's lattice (a = 3.537, b = 13.585, c = 3.572 Å), and is 8.6 Å thick, with its lowest 56% of atoms held and Si outermost. In rev-vdW-DF2 it had the lowest surface energy, by only 0.1%, of 34 endings of 9 low-index faces that aren't polar, each in its smallest cell, at chemical potentials midway between those of the film's equilibria with its two neighbouring solids. In rev-vdW-DF2's tests of this slab with Cl, CO and an adatom, a finer k-mesh than the energies' moved an energy of adsorption by up to 0.010 eV (0.7%), a wider cell (where the site was the same) by 0.01 eV (0.8%), and more held layers by 0.04 eV (3.3%), where the percentages are of those energies' mean size. By rev-vdW-DF2's static energies this ending would take up more Si even at the film's Si-poor limit, so a lone fragment here binds to a face that would probably be partly covered. The solid TiSi2 of a cycle's reactions is the usual form, against which this one's static energy is -0.015 eV an atom in rev-vdW-DF2. The film is taken to be this form of the crystal, though it may grow in another, or be amorphous.", "method": "Plane-wave PAW DFT. rev-vdW-DF2 made the structures and vibrations, from starts that learned potentials proposed, and r²SCAN+rVV10, optB88-vdW and RPBE are single points on those structures. optB88-vdW is close kin to rev-vdW-DF2, so their agreement shows little, and RPBE has no dispersion, so it binds large fragments too weakly. A star marks what is adsorbed. Each fragment is alone in its cell on a clean face, where a film that grows is crowded and rough. Energies are electronic, with no zero-point energy unless they say so. The slab is Ti30Si60, with its lowest 50 atoms held, in a cell of 1.36 nm² by 25 Å, with a dipole correction. Its k-mesh is 2×2 shifted for structures and 3×3 for energies, which are extrapolated from a Gaussian smearing of 0.2 eV. Each energy had a search for lower electronic states. rev-vdW-DF2's also tested for a magnet, and the other methods have spin only where it found one. Free molecules and solids were relaxed in rev-vdW-DF2 too, in cells and meshes of their own, and each method has one cutoff for them and the slab. Atoms count as bonded within 1.22 times the sum of their covalent radii plus 0.1 Å, and hollows of different stacking aren't told apart. Wavenumbers are with the slab held still, so by the reduced mass the stretch of a bond to one of its atoms is too low, by up to about half where that atom is much the lighter.", "search": "The learned potential PET-MAD relaxed 112 starts, which were made by docking it at random sites. It then tried 64 changes to the lowest. Another learned potential relaxed 144 more starts. DFT relaxed 5 of the proposed structures.", "known_errors": ["Against 9 binding energies of H, O and small molecules on Ru, Rh and Ir, derived from measurements, the mean absolute error was 0.33 eV (29% of the mean size) in rev-vdW-DF2, 0.49 (43%) in r²SCAN+rVV10, 0.33 (29%) in optB88-vdW and 0.29 (25%) in RPBE. In rev-vdW-DF2, all of them were too strong. RPBE's error is mostly that of NH₃ and two alkanes, which it binds too weakly or not at all. In rev-vdW-DF2, 7 differences between them of over 0.2 eV (0.61 on average) were 25% off, and 100% had the right sign. So rev-vdW-DF2 missed our pass mark (0.2 eV and 25%, with differences under 50% off and 85% right in sign). Trends between faces are barely tested. No measured case had a halogen, a precursor or a large ligand, or was on Mo or a compound.", "A random 75 early fragments were searched again, about three times as hard and from another seed. In rev-vdW-DF2 that found a state over 0.1 eV lower (3% of a mean formation energy) in 6 of them, by at most 0.8 eV. The larger ones among them had had about 50 to 65 starts on PET-MAD, where later ones have 112."], "adsorption_energy_eV": {"reaction": "CH3CCH(g) → CH3CCH*", "rev-vdW-DF2": -2.24, "r²SCAN+rVV10": -2.43, "optB88-vdW": -2.18, "RPBE": -1.4, "range": "1.03 eV, 50% of their mean size (0.25 eV without RPBE)", "signs": "agree"}, "formation_energy_eV": {"reaction": "3 CH4(g) → CH3CCH* + 4 H2(g)", "rev-vdW-DF2": 2.6, "r²SCAN+rVV10": 2.88, "optB88-vdW": 2.59, "RPBE": 3.56, "range": "0.97 eV, 33% of their mean size (0.29 eV without RPBE)", "signs": "agree"}, "desorption": {"about": "Whole, by detailed balance with an ideal gas, assuming that every collision sticks with no barrier, on 15 sites a nm². It may react sooner. The adsorbate's atoms vibrate harmonically on a rigid slab, with imaginary modes and those under 50 cm⁻¹ raised to that, which understates the entropy of what is loosely bound.", "°C": [200, 300, 400], "rev-vdW-DF2_zero_point_change_on_adsorbing_eV": 0.08, "free_energy_of_adsorption_at_10_Pa_eV": {"rev-vdW-DF2": [-0.87, -0.6, -0.32], "r²SCAN+rVV10": [-1.06, -0.79, -0.52], "optB88-vdW": [-0.81, -0.54, -0.26], "RPBE": [-0.04, 0.24, 0.51]}, "log10_rate_constant_per_s": {"rev-vdW-DF2": [-5.2, -1.2, 1.6], "r²SCAN+rVV10": [-7.2, -2.9, 0.2], "optB88-vdW": [-4.5, -0.6, 2.1], "RPBE": [3.7, 6.1, 7.8], "range": [10.9, 9.0, 7.6], "range_without_RPBE": [2.7, 2.3, 1.9]}}, "in_rev-vdW-DF2": {"bonded": "C to 1 Si and 1 Ti (×2)", "bonds_to_the_slab_Å": {"C1–Si(s)": [1.87], "C1–Ti(s)": [2.47], "C3–Si(s)": [1.89], "C3–Ti(s)": [2.59]}, "own_bonds_Å": {"C1–H2": 1.1, "C1–C3": 1.39, "C3–C4": 1.51, "C4–H5": 1.1, "C4–H6": 1.1, "C4–H7": 1.1}, "bader_charge_e": -1.49, "bader_charges_e": {"C1": -0.83, "H2": 0.04, "C3": -0.76, "C4": 0.02, "H5": 0.02, "H6": 0.01, "H7": 0.01}, "work_function_eV": {"clean": 4.95, "with_it": 4.59}, "d_band_centre_of_the_bonded_atoms_when_clean_eV": 1.01, "largest_move_of_a_slab_atom_Å": 0.14, "wavenumbers_cm-1": "121 191 202 237 315 411 423 657 816 943 985 1027 1175 1341 1365 1424 1426 2914 2963 2971 3004", "poses_and_their_eV_above_it_on_the_structures_mesh": [["C to 1 Si and 1 Ti (×2)", 0.0], ["C to 1 Si and 1 Ti (×2)", 0.03], ["C to 1 Si and 1 Ti (×2)", 0.11], ["C to 1 Si and 1 Ti (×2)", 0.14], ["C to 1 Si and 2 Ti; C to 1 Si and 1 Ti", 0.16]], "structure_Å": "C1 0.00 0.00 0.93; H2 -0.08 0.89 1.57; C3 -0.83 -1.08 1.21; C4 -1.68 -1.07 2.46; H5 -1.06 -1.41 3.31; H6 -2.06 -0.06 2.70; H7 -2.54 -1.76 2.39; Ti(s) -1.23 -0.21 -1.19; Si(s) 1.35 -0.06 -0.36; Si(s) -0.86 -2.62 0.12"}, "run_times": ["a search for a fragment's poses with the learned potential PET-MAD (97 atoms): 430 s on 16 vCPUs (AMD EPYC).", "relaxations with a learned potential, and not DFT (97 atoms): 27 s on one shared H100.", "rev-vdW-DF2 relaxation of a slab, 6 runs (90 to 97 atoms): 52 to 139 s each on 16 vCPUs (AMD EPYC, Intel Xeon).", "rev-vdW-DF2 single point on a slab, with a search for lower electronic states, 3 runs (90 to 97 atoms): 31 to 283 s each on 16 vCPUs (AMD EPYC, Intel Xeon).", "r²SCAN+rVV10 single point on a slab, with a search for lower electronic states, 2 runs (90 to 97 atoms): 119 to 197 s each on 16 vCPUs (AMD EPYC).", "optB88-vdW single point on a slab, with a search for lower electronic states, 2 runs (90 to 97 atoms): 33 to 143 s each on 16 vCPUs (AMD EPYC, Intel Xeon).", "RPBE single point on a slab, with a search for lower electronic states, 2 runs (90 to 97 atoms): 43 to 44 s each on 16 vCPUs (AMD EPYC).", "rev-vdW-DF2 force constants of an adsorbate by finite differences in the DFT code, 2 runs (97 atoms): 1,135 to 1,141 s each on 16 vCPUs (Intel Xeon)."]}